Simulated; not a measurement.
{"formula": "Ba2GaNbO6", "space_group": "Fm-3m", "property": "point defect", "of": {"defect": "W on Nb's site"}, "method": {"name": "r²SCAN supercell at one k-point, searched from several starting structures in PBEsol, relaxed in VASP, given its energies by single points in our DFT code, corrected for its size, and set against HSE06's band edges", "program": "VASP 6.6.1 for the supercells' structures, with our DFT code for their energies, our DFT code for the band edges and the permittivity, and pydefect 0.10.1 for the correction", "known_error": "Twenty donors' levels were 0.15 eV from measured ones on average, but the seven deeper than 0.1 eV were 0.4 off and the worst 1.4; formation energies were 0.5 eV off for Schottky and Frenkel pairs, nearly all in halides, and a like calculation of neutral oxygen vacancies was 0.8 eV off. All those tests but the oxygen vacancies' had VASP's energies for the supercells, and not our DFT code's. The cells weren't relaxed again in our DFT code, which would usually change the energies only slightly. A capture's relaxation and emission peak are more sensitive to that."}, "notes": ["Spin–orbit coupling is left out, though it is strong in the 5d shell of W, so any level or spin that involves that shell is less sure.", "The remaining notes are on the crystal's structure and ground state.", "In a wide-gap oxide of Ti, V, Nb, Ta, Mo or W, the gap in r²SCAN is typically 0 to 15% below the measured edge of absorption, by our tests."], "caution": "Some of these results are doubtful; see the notes after them.", "values": {"host_band_gap_eV": 4.81, "stable_charges": [1, 0, -1, -2], "transition_levels": [{"charges": "+1/0", "above_valence_band_eV": 3.98, "below_conduction_band_eV": 0.83}, {"charges": "0/-1", "above_valence_band_eV": 4.33, "below_conduction_band_eV": 0.48}, {"charges": "-1/-2", "above_valence_band_eV": 4.57, "below_conduction_band_eV": 0.24}], "formation_energy_with_fermi_level_at_valence_band_top_eV": {"+1": -3.05, "0": 0.93, "-1": 5.26, "-2": 9.83}, "formation_energy_with_fermi_level_in_mid_gap_eV": -0.64, "growth_for_these_energies": {"favours_the_defect": "most", "chemical_potentials_from_elements_at_0_K_eV": {"W": -0.24, "Nb": -2.42}, "in_equilibrium_with": ["solid WGa₄ (structure by analogy)", "solid BaGa₂O₄ (structure by analogy)", "solid Ba₂WO₅ from the Materials Project", "solid Ba₄Nb₂WO₁₂ from the Materials Project"]}, "unpaired_electrons": {"+1": 0, "0": 1, "-1": 2, "-2": 3}, "capture_of_a_carrier": {"charge_before": 0, "captures": "hole", "zero_phonon_line_eV": 3.98, "relaxation_energy_eV": 1.0, "mean_phonon_energy_meV": 78, "huang_rhys_factor": null, "classical_barrier_to_nonradiative_capture_eV": null, "emission_peak_if_radiative_eV": 2.98, "emission_width_at_300_K_eV": 0.69}}, "structure": {"cell": {"a": 8.064}, "sites": [["Ba", "8c", 0.25, 0.25, 0.25], ["Ga", "4a", 0, 0, 0], ["Nb", "4b", 0.5, 0.5, 0.5], ["O", "24e", 0.2516, 0, 0]], "relaxed_in": "r²SCAN", "starting_structure": "a calculated one from the Alexandria database"}, "ground_state": {"method": "r²SCAN", "program": "our DFT code", "energy_above_hull_meV_per_atom": 0, "magnetic_order": "none"}, "notes_on_the_results": {"notes": ["Charges from +1 to −3 were calculated, in a supercell of 60 atoms whose images lie 9.9 Å apart. There, at one mean-value k-point, away from Γ, VASP relaxed 19 defect structures with PBEsol, and then, with r²SCAN, the best at each charge that the defect held. A relaxation stops, often at its first step in the second functional, once it is predicted to gain under 4 meV more in the first or 8 meV in the second, and that gain is counted. One that runs out of steps may have up to 50 meV left. The size correction (after Kumagai and Oba) uses a static permittivity of 33.", "Aligned by the mean electrostatic potential, HSE06's valence-band top lies 0.77 eV below r²SCAN's, and its conduction-band bottom 0.34 eV above r²SCAN's, whose gap is 3.70 eV with the supercell's settings. Unless it is said below, a deep level stays put while those edges move, so its depth changes by that edge's shift.", "The formation energies and levels are from single points in our DFT code with r²SCAN, at the same k-point, on the structures that VASP relaxed: the perfect cell's and the defect's at charges of +1, 0, −1, −2 and −3. The elements' energies are our DFT code's too, as the chemical potentials are. The structures, the spins, the orbitals that decide which states count and the relaxation that follows a capture are VASP's. So are r²SCAN's own gap and band edges above, and the energy by which the perfect crystal traps a carrier, which therefore compares only roughly with the energies here.", "At a charge of +1, it has 6 O at 1.93 Å, where Nb had 6 O at 2.00 Å. At a charge of 0, with one unpaired electron and 77% of the atoms' spin on one W, it has 6 O at 1.93 to 2.02 Å, where Nb had 6 O at 2.00 Å. At a charge of −1, with two unpaired electrons and 81% of the atoms' spin on one W, it has 6 O at 2.02 to 2.09 Å, where Nb had 6 O at 2.00 Å. At a charge of −2, with three unpaired electrons and 75% of the atoms' spin on one W, it has 6 O at 2.09 Å, where Nb had 6 O at 2.00 Å.", "At a charge of 0 the defect can capture a hole from the valence-band top, which frees 3.98 eV. The atoms then move, by 1.4 amu^½ Å in mass-weighted distance, and give 1.00 eV to phonons, so the emission peaks at 2.98 eV. Of that relaxation, 0.40 eV is the correction for the cell's size, mostly for the ions' polarisation beyond it. The motion and its forces are only those within the cell. By the forces that set off that motion, the phonons' mean energy is 78 meV. That makes the band 0.66 eV wide at half its height in the cold, and 0.69 eV at 300 K. The classical barrier to capture and the Huang–Rhys factor are too sensitive to the small forces that were left on the initial structure to be given. Any error in HSE06's gap passes into these energies. Stiff modes rule the phonons' mean energy, so a Huang–Rhys factor made from it would be a lower bound. This isn't the light of a transition within W's own d or f shells, which wasn't calculated. The hole is taken from its band's edge, though by this method it first traps itself in this crystal, by 0.32 eV, which would lower the zero-phonon line by as much. In our tests in GaN, this method's emission peaks were 0.15 to 0.9 eV too low.", "Where W has a partly filled d or f shell, its levels are less sure, since r²SCAN misplaces such a shell. That near the conduction-band bottom, and at so high a charge, (−1/−2) may not lie in the gap at all, given the error of the correction for the cell's size.", "O₂ is taken as no richer than at 1000 K and 1 bar, and all else is at 0 K. With the Fermi level less than 3.05 eV above the valence-band top its energy is below zero, so it would form until it had pushed the Fermi level back.", "The level (−1/−2) lies inside r²SCAN's own conduction band, and would leave the gap if it moved with that edge to HSE06's. By this method, the last electron at a charge of −1 and −2 is bound hardly more deeply, if at all, than one that traps itself in the perfect crystal, which gains 0.55 eV with its self-interaction avoided. So it may belong or pass to the host, and those charges may not be stable. The charge −1 is stable by only 0.12 eV, which is within this method's error, so it may not be stable at all. Each charge's spin was chosen at a k-point that splits degenerate levels, and in PBEsol unless another came close there, so a higher one may be the true one. Only the nearest neighbours are listed, so longer bonds may be left out. In such a compound of Nb, HSE06's gap may be too wide as well as too narrow, and the levels' depths err with it. The edges' error also passes into the formation energies of charged states, and of those with a shallow or localised carrier.", "At one or more charges, the potentials at the distant atoms, on which the correction for the supercell's size is aligned, disagree among themselves. So that correction is unusually uncertain there, and the values that it's likeliest to spoil aren't given."]}, "run_times": {"this_property": ["Our DFT code, r²SCAN single point (10 atoms, 4×4×4 k-mesh): 5 s on 4 vCPUs (Intel Xeon).", "Our DFT code, HSE06 single point with band energies (10 atoms, 4×4×4 k-mesh, bands at 1 k-point): 11 s on 16 vCPUs (AMD EPYC).", "Our DFT code, r²SCAN single point with band energies (10 atoms, 5×5×5 k-mesh, bands at 4 k-points): 5 s on 4 vCPUs (Intel Xeon).", "Our DFT code, r²SCAN DFPT Γ-point phonons, permittivity and Born charges with their ground state (10 atoms, 4×4×4 k-mesh, further k-points of its own for the field's response): 54 s on 4 vCPUs (Intel Xeon).", "pydefect, finite-size charge corrections, 24 runs: 2 to 3 s each on 4 vCPUs, summing to 60 s.", "Our DFT code, r²SCAN single point, 6 runs (60 atoms, 1 k-point): from 42 s to 2.4 min (spin-polarised, charged cell) on 4 vCPUs (Intel Xeon), summing to 8.5 min.", "Its runs, timed or not, include those on the perfect crystal, and any on an element, but not those behind its hull of competing phases."]}}